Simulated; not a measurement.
{"formula": "Na3Cd2OsO6", "space_group": "C2/m", "property": "altermagnetism and spin splitting", "method": {"name": "r²SCAN", "program": "dft", "known_error": "Its classing of a given order agreed with a second analysis for all 137 antiferromagnets in our tests, so it is as sure as the calculated order and structure."}, "notes": ["These values belong to the calculated collinear order, which may well not be the real one, and another order would have others.", "The values leave out spin–orbit coupling.", "The remaining notes are on the crystal's structure and ground state.", "With spin–orbit coupling a gap in r²SCAN is usually too narrow, so it needn't be nearer the real one than the gap without.", "The magnetic orders were compared without spin–orbit coupling, which is strong on Os, and can change which is lowest.", "r²SCAN can choose the wrong magnetic order, or give one to a crystal that really has none."], "caution": "The crystal's structure or ground state is in some doubt; see the notes after the results.", "values": {"is_altermagnet": false, "largest_spin_moment_within_a_sphere_μB": 1.42}, "structure": {"cell": {"a": 5.689, "b": 9.801, "c": 5.674, "beta": 110.15}, "sites": [["Na", "2a", 0, 0, 0], ["Na", "4g", 0, 0.3332, 0], ["Cd", "4h", 0, 0.1669, 0.5], ["Os", "2d", 0, 0.5, 0.5], ["O", "4i", 0.2816, 0, 0.7071], ["O", "8j", 0.2161, 0.3551, 0.7157]], "relaxed_in": "r²SCAN", "starting_structure": "a calculated one, made by putting other elements into a structure from the Materials Project or the Crystallography Open Database and relaxing it with the learned potential PET-OMat"}, "ground_state": {"method": "r²SCAN", "program": "dft", "energy_above_hull_meV_per_atom": 0, "magnetic_order": "antiferromagnetic"}, "notes_on_the_results": {"notes": ["In the calculated order, spins are opposed in 1/3 of the Os–Os pairs at 5.67 Å and in all at 5.69 Å. The real crystal's pattern can be another.", "It isn't an altermagnet, since a translation takes one spin's atoms to the other's, which makes the two spins' bands the same at every k-point. None of the orders that were searched is one.", "The remaining notes are on the crystal's structure and ground state.", "A non-collinear magnetic order, of which none was calculated, is likely to be lower.", "Without a U, the gap in r²SCAN of a compound with moments on an open d shell can be several times too narrow."]}}